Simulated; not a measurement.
{"formula": "Cs2PdCl4", "space_group": "P4/mmm", "property": "lattice thermal conductivity", "of": {"temperature_K": 600}, "method": {"name": "the phonons' Boltzmann equation with three-phonon, four-phonon and isotope scattering, and wave-like tunnelling between branches, on forces from r²SCAN+rVV10", "program": "The DFT code, phono3py 4.13 and FourPhonon 1.3, with our own scripts for the force constants", "known_error": "In our tests near 300 K, some in PBEsol, crystals that were too anharmonic for this method or had imaginary modes came out at 0.3 to 4 times the measured value."}, "notes": ["Wavevectors q are in the reciprocal axes of the conventional cell.", "The remaining notes are on the crystal's structure and ground state.", "In our tests on compounds of Rh, Ir, Pd, Pt or Au with oxygen or a halogen, the gap in r²SCAN+rVV10 was typically 30 to 50% narrower than HSE06's, which may itself be too wide."], "caution": "Some of these results are doubtful; see the notes after them.", "structure": {"cell": {"a": 7.395, "c": 4.604}, "sites": [["Cs", "2e", 0, 0.5, 0.5], ["Pd", "1a", 0, 0, 0], ["Cl", "4j", 0.2218, 0.2218, 0]], "relaxed_in": "r²SCAN+rVV10", "starting_structure": "a measured one from the Crystallography Open Database"}, "values": {"conductivity_W_per_m_K": null}, "ground_state": {"method": "r²SCAN+rVV10", "program": "dft", "energy_above_hull_meV_per_atom": 8, "magnetic_order": "none"}, "notes_on_the_results": {"notes": ["The conductivity isn't settled, since in displacements as large as thermal motion's at 600 K the cubic forces are 34.2% of the harmonic ones, and we trust force constants of the lattice at rest only up to 30%. The fitted force constants give no imaginary phonon.", "Its phonons' widths are on average 15.0% of their frequencies, counting none as over 100%, where we trust this perturbation theory only up to 8%. Without four-phonon scattering, whose calculated rates are unsure once they are so high, the mean width would be 9.8%. The solution itself came to 0.42 W/(m K), as a mean over directions. That and the figures below may be far off, and count as no values. In our tests, crystals that were too anharmonic mostly came out at 0.4 to 0.9 times their measured conductivities, but CuI at 4 times. The force constants were fitted to the forces in 98 randomly displaced supercells, with Born charges found by perturbation theory with r²SCAN.", "By direction, the solution came to 0.41 W/(m K) in the plane of a and b, and 0.45 along c.", "The heat capacity is 1.14 MJ/(m³ K). In displacements as large as classical thermal motion's, the cubic forces are 34% of the harmonic ones. The strongest bonds set that figure, which says little of a loosely held atom. Over all the modes, most of which carry little heat, the phonons' widths are on average 15.0% of their frequencies, and would be 9.8% without four-phonon scattering. Four-phonon collisions make 24% of the scattering of those that carry the heat.", "Half of the heat is carried by phonons below 24 cm⁻¹, and nine tenths below 53, in a spectrum that reaches 326 and whose widest gap runs from 191 to 262. Half is carried by free paths of over 5.8 nm, in modes that hold 1.4% of the heat capacity. Half is carried by phonons that are faster than 1.4 km/s, and half by those that live longer than 3.8 ps. These medians follow whichever modes still carry the heat, so more scattering can raise them.", "By frequency, in steps of 10 cm⁻¹ from zero, the shares of the heat are 10, 31, 22, 15, 9, 6 and 3%, with 3% above 70. By branch, counted from the lowest at each wavevector, the first 6 carry 35, 19, 29, 4, 5 and 2%, and the other 15 together 5%.", "These are the 8 modes with the largest shares of the heat on this mesh of 2,057 wavevectors, each with its number of equivalent wavevectors, its frequency, speed and lifetime, and their joint share: branch 3 at q = (1/11, 0, 0), ×4, 10 cm⁻¹, 2.5 km/s, 46 ps, 5.3%; branch 1 at q = (1/11, 0, 1/17), ×8, 7 cm⁻¹, 1.2 km/s, 74 ps, 3.7%; branch 3 at q = (0, 0, 1/17), ×2, 11 cm⁻¹, 2.6 km/s, 46 ps, 3.2%; branch 3 at q = (1/11, 0, 1/17), ×8, 17 cm⁻¹, 2.8 km/s, 7.9 ps, 2.0%; branch 3 at q = (1/11, 1/11, 0), ×4, 14 cm⁻¹, 2.4 km/s, 19 ps, 1.8%; branch 1 at q = (1/11, 1/11, 0), ×4, 9 cm⁻¹, 1.5 km/s, 44 ps, 1.6%; branch 1 at q = (1/11, 1/11, 1/17), ×8, 9 cm⁻¹, 1.3 km/s, 25 ps, 1.3%; branch 3 at q = (1/11, 1/11, 1/17), ×8, 20 cm⁻¹, 2.7 km/s, 6.0 ps, 1.3%. The modes nearest Γ also stand for the longer waves that the mesh misses, so their shares, and those of the lowest frequencies, depend on the mesh. The four-phonon rates are sampled at random, so the lifetime and share of a mode that is scattered mostly that way can be far off.", "It would be 25% higher without four-phonon scattering, the same with one isotope of each element, and the same by relaxation times, which treat every collision as resisting the flow. Tunnelling between modes gives 29% of it, or 0.12 W/(m K), which is left out of the shares of the heat above. Our own correction for the longest sound waves, which phono3py's mesh samples poorly, gives 7% of the conductivity. In grains of 100 nm, whose walls scatter every phonon, it is 0.38 W/(m K), or 90% as much. That includes 0.12 W/(m K) of tunnelling, which was calculated again with the walls' scattering added to the modes' widths. Of the heat in those grains, tunnelling aside, half is carried below 27 cm⁻¹ and nine tenths below 55, and the lowest three branches carry 80%. With tunnelling, the conductivity within such a grain is 0.37 W/(m K) along a, 0.37 along b and 0.40 along c. Tunnelling isn't calculated again for the mean values without four-phonon scattering and with one isotope of each element, but is held at 0.12 W/(m K).", "By the fitted force constants, the lowest optical mode at Γ is 59 cm⁻¹, moving the atoms mostly perpendicular to c, with 84% of its kinetic energy on Cs; and the lowest mode of the waves that double the cell, at M, is 8 cm⁻¹, moving the atoms mostly perpendicular to c, with 83% of its kinetic energy on Cs and 17% on Cl. Under 40 cm⁻¹ the fit can be off by tens of cm⁻¹, and can hide a weak instability. A mode can be low because its atoms are heavy, so these shares needn't show which atom is held most loosely.", "At 600 K its phonons are strongly damped. Heat then also shifts their frequencies, which is left out, and can change the value by a third or more.", "In its harmonic spectrum, by frozen waves, a mode at Γ or on the zone's boundary is too soft, beside the calculation's noise, to be sure of its frequency or that it's real.", "The remaining notes are on the crystal's structure and ground state.", "The crystal's relaxation began in space group Cmcm with 14 atoms in the primitive cell, and ended within 0.03 Å of the higher symmetry of space group P4/mmm."]}, "run_times": {"this_property": ["Drawing of randomly displaced supercells: 1 s on 4 vCPUs (AMD EPYC).", "r²SCAN+rVV10 single point, 88 runs: from 6 s (21 atoms, 12 k-points) to 15 s (35 atoms, 2×2×2 k-mesh) on 16 vCPUs (AMD EPYC), summing to 14 min.", "r²SCAN+rVV10 single point, 14 runs (21 atoms): from 10 s to 14 s (both of those: 2×2×2 k-mesh) on 4 vCPUs (AMD EPYC), summing to 2.9 min.", "r²SCAN DFPT permittivity and Born charges with their ground state (7 atoms, 54 k-points, further k-points of its own for the field's response): 10 s on 4 vCPUs (AMD EPYC).", "phono3py and FourPhonon, phonon Boltzmann transport with three-phonon scattering and randomly sampled four-phonon processes, after a fit of force constants to given forces (7 atoms, 2,057 three-phonon q-points): 3.0 min on 16 vCPUs (AMD EPYC).", "Together these used 4.7 vCPU-hours."]}}